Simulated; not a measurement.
{"compound": "La(ptac)3(bipy)", "formula": "C34H38F9LaN2O6", "g_per_mol": 880.6, "ligands_with_charges_guessed_from_their_bond_lengths": {"ptac": "CC(C)(C)C(=O)C=C([O-])C(F)(F)F, bound by 2 O in the start", "bipy": "c1ccnc(c1)-c1ccccn1, bound by 2 N in the start"}, "crystal": "This packing is hypothetical. The start is the measured structure of Ce(ptac)3(bipy) (at 180 K, Xu et al., 2018, doi:10.1039/c7dt04351a; COD 7045186), with its Ce replaced by La. A real crystal of the compound, if there is one, may pack or join in another way, which would probably make it less volatile. As it's used here, it's in P-1 and is made of molecules, with 2 C34H38F9LaN2O6 in a primitive cell.", "method": "Plane-wave PAW DFT in VASP 6.6.1, at 520 eV, without spin–orbit coupling. rev-vdW-DF2 relaxed the crystal, with its cell and in its starting symmetry unless a mode at Γ proved clearly unstable, and the free molecule. r²SCAN-D4, r²SCAN+rVV10 and, in all but the dearest crystals, PBE0-D4 are single points on those structures. The compound is taken to stay this crystal and to evaporate whole: melting, other crystal forms, the loss of a ligand and decomposition weren't calculated, so a value doesn't show that it can be sublimed. Each molecule is in a cube that keeps it over 9 Å from its images, with a dipole correction. The crystal's k-mesh is 2×2×1 for its energies, in a primitive cell of 9.4×12.3×17.6 Å, and repeats over at least 10.5 Å for its relaxation. PBE0's exact exchange is cut off at 7 Å in both phases. No larger or smaller molecule was tried in the vapour. Its vibrations weren't calculated, so it has no vapour pressure, and the crystal's stability is untested.", "known_errors": ["In a check against measurements, rev-vdW-DF2 met our marks for enthalpies and temperatures, but missed our mark for changes between like compounds. They're mostly halides, carbonyls, cyclopentadienyls and β-diketonates, with no amide or alkoxide. Some vibrations, single points and gases' shapes were redone after its first scores.", "On 69 measured crystals the enthalpy's mean error was 13% in rev-vdW-DF2, 13% in r²SCAN-D4, 19% in r²SCAN+rVV10 and 11% in PBE0-D4, with biases of +8%, +3%, +17% and +3%. Part of that is the measurements', as two of one compound differ by 13% on average, in the 39 that have several. In rev-vdW-DF2 the change between 92 like pairs was off by 14 kJ/mol (81% of its mean size), with the right sign in 40 of the 53 changes of 10 kJ/mol or more.", "On 29, the kelvins at which a measured pressure is reached were off by 8%, 12%, 8% and 12%, in that order of methods, and the pressures by a mean 1.0, 1.6, 1.0 and 1.7 powers of ten. For the 16 metal-organics, hypothetical packings included, log10 of the calculated pressure over the measured one averaged +1.2, +1.9, +0.1 and +2.4, and 9 M(acac)3's entropies of sublimation were 12 to 20% too high, which r²SCAN+rVV10's high enthalpies offset.", "Hypothetical packings were off by 24% in 25 enthalpies and 15% in 6 temperatures, in rev-vdW-DF2. The worst temperature, ZrBr4's, was off by -44%.", "A second DFT program, our DFT code, repeated 44 early crystals' static energies on the same structures. It differed by a mean 1.5% in r²SCAN+rVV10, but was always lower in rev-vdW-DF2: by 4 to 7% for compounds with carbon, and by up to 18% for halides.", "In small crystals, 680 eV (six tested) or finer grids (five) moved the static energies by 0.6% at most. Another 3 Å on the least vacuum and the mesh's least repeat (eleven) moved them by up to 0.3%, or 2% in SbI3. A larger cell for the vibrations moved six crystals' entropies by up to 1.6%, and their lowest optical modes by up to 7%, but in 39 whose first cell had forces of over 0.04 eV/Å it moved the entropy by up to 6%, and in 17 of those a low mode by 10 to 58%. ", "For a random 30 early molecules of over 35 atoms, a longer search of the gas's shapes, from another seed, gained at most 0.6 kJ/mol (0.3% of the static energy). "], "spin": {"net_unpaired_electrons": "0", "about": "No other spin of the crystal's own molecule was calculated."}, "sublimation": [{"change": "La(ptac)3(bipy), crystal → La(ptac)3(bipy), gas", "static_energy_kJ_per_mol": {"rev-vdW-DF2": 213.4, "r²SCAN-D4": 197.0, "r²SCAN+rVV10": 229.4, "PBE0-D4": 189.0, "range": "40.4 kJ/mol, 19% of their mean size"}, "enthalpy_at_298_K_kJ_per_mol_guessed_as_2RT_less": {"rev-vdW-DF2": 208.4, "r²SCAN-D4": 192.0, "r²SCAN+rVV10": 224.5, "PBE0-D4": 184.0, "range": "40.5 kJ/mol, 20% of their mean size"}}], "parts_of_the_first_static_energy_kJ_per_mol": {"parting_the_rigid_molecules_in_rev-vdW-DF2": 230.1, "their_relaxing_in_the_gas_in_rev-vdW-DF2": -16.7, "the_D4_term_of_r²SCAN-D4": 116.7, "the_D4_term_of_PBE0-D4": 187.8}, "in_rev-vdW-DF2": {"mean_bonds_Å": {"relaxed_crystal": {"La–O": 2.466, "La–N": 2.7}, "gas": {"La–O": 2.461, "La–N": 2.721}}, "crystal": {"density_g_per_cm3": 1.552, "short_contacts_between_molecules_Å": {"O···H": 2.4, "C···H": 2.67, "C···C": 3.35, "La···C": 4.06}, "space_group": "P-1", "hall_symbol": "-P 1", "cell_Å_and_degrees": [9.422, 12.312, 17.584, 100.195, 103.962, 101.6], "fractional_sites": "La 0.0539 0.5398 0.2544; F 0.4345 0.8864 0.2523; F 0.4914 0.7672 0.1627; F 0.3718 0.8932 0.1249; F 0.2583 0.1160 0.2019; F 0.3602 0.2478 0.3152; F 0.4006 0.2813 0.2025; F 0.4922 0.8852 0.5306; F 0.5052 0.7071 0.5038; F 0.5790 0.8218 0.4305; O 0.2448 0.6637 0.2095; O 0.1955 0.3922 0.2438; O 0.2611 0.6499 0.3792; O 0.9320 0.5886 0.1305; O 0.8860 0.3562 0.1732; O 0.0150 0.7271 0.3038; N 0.0138 0.4297 0.3721; N 0.7949 0.5167 0.2942; C 0.9762 0.3068 0.4878; C 0.5365 0.5284 0.3420; C 0.1107 0.3238 0.4665; C 0.5628 0.5751 0.2785; C 0.8617 0.3524 0.4510; C 0.6389 0.4738 0.3799; C 0.1039 0.7380 0.1065; C 0.0134 0.2106 0.1840; C 0.2425 0.8451 0.3959; C 0.1237 0.3854 0.4081; C 0.6938 0.5672 0.2568; C 0.8837 0.4148 0.3935; C 0.7679 0.4688 0.3544; C 0.2318 0.7326 0.1635; C 0.1569 0.2835 0.2195; C 0.3109 0.7570 0.4094; C 0.9583 0.6627 0.0903; C 0.8804 0.2507 0.1634; C 0.0940 0.8261 0.3440; C 0.3819 0.8206 0.1753; C 0.2931 0.2307 0.2341; C 0.4718 0.7934 0.4691; C 0.8458 0.7808 0.9973; C 0.6769 0.6324 0.0392; C 0.8286 0.5718 0.9475; C 0.6118 0.2205 0.0814; C 0.7220 0.0512 0.0820; C 0.6761 0.1510 0.2088; C 0.9417 0.9125 0.2468; C 0.8921 0.9058 0.3801; C 0.1247 0.0423 0.3737; C 0.8277 0.6644 0.0193; C 0.7232 0.1671 0.1321; C 0.0165 0.9236 0.3368; H 0.9604 0.2592 0.5333; H 0.4370 0.5354 0.3620; H 0.2041 0.2905 0.4942; H 0.4836 0.6173 0.2470; H 0.7564 0.3405 0.4675; H 0.6191 0.4369 0.4295; H 0.1177 0.8024 0.0719; H 0.0041 0.1194 0.1697; H 0.3055 0.9315 0.4286; H 0.2267 0.4001 0.3890; H 0.7209 0.6036 0.2081; H 0.8604 0.8499 0.0500; H 0.7432 0.7794 0.9507; H 0.9420 0.8014 0.9726; H 0.6713 0.6975 0.0895; H 0.6607 0.5495 0.0554; H 0.5828 0.6269 0.9861; H 0.7355 0.5669 0.8941; H 0.8133 0.4876 0.9624; H 0.9362 0.5915 0.9321; H 0.6086 0.3030 0.1161; H 0.4975 0.1626 0.0624; H 0.6438 0.2345 0.0269; H 0.6054 0.9965 0.0602; H 0.7914 0.0053 0.1173; H 0.7622 0.0605 0.0290; H 0.6731 0.2333 0.2443; H 0.7553 0.1148 0.2475; H 0.5625 0.0926 0.1914; H 0.8766 0.9770 0.2408; H 0.8641 0.8275 0.2185; H 0.0274 0.9264 0.2140; H 0.8112 0.8217 0.3531; H 0.8291 0.9719 0.3747; H 0.9414 0.9123 0.4448; H 0.1709 0.0577 0.4396; H 0.0630 0.1075 0.3617; H 0.2199 0.0552 0.3474"}, "gas": {"La(ptac)3(bipy)": {"search": "The learned potential OrbMol-v2 relaxed 24 shaken starts, with any groups turned, and no other isomer tried. DFT relaxed the shape that it has in the crystal's start, and the potential's lowest. The second ended lower, by 0.7 kJ/mol.", "ligand_atoms_at_bonding_distance": "La has 2 N and 6 O", "dipole_D": 13.93, "structure_Å": "La -0.084 -0.058 -0.114; F 4.788 0.133 0.406; F 4.922 -0.805 -1.576; F 5.439 1.315 -1.324; F 0.176 -5.041 -1.530; F -1.978 -5.410 -1.735; F -1.124 -4.978 0.241; F 3.062 -0.903 4.746; F 1.070 -1.823 4.625; F 2.669 -2.478 3.269; O 2.284 -0.186 -0.714; O -0.334 -2.437 -0.711; O 0.784 -0.828 2.028; O 0.437 1.610 -1.854; O -1.938 -0.380 -1.725; O 0.876 1.850 1.136; N -2.214 -0.908 1.373; N -2.112 1.626 0.513; C -4.527 -2.141 2.302; C -4.263 3.384 0.617; C -3.317 -2.831 2.293; C -3.022 3.818 0.156; C -4.558 -0.820 1.862; C -4.409 2.063 1.031; C 2.795 1.841 -1.900; C -2.364 -2.693 -1.976; C 2.182 0.929 2.885; C -2.185 -2.172 1.817; C -1.974 2.900 0.126; C -3.376 -0.220 1.409; C -3.309 1.196 0.967; C 3.086 0.680 -1.182; C -1.245 -3.129 -1.267; C 1.653 -0.356 2.831; C 1.477 2.218 -2.268; C -2.642 -1.320 -2.210; C 1.754 1.992 2.043; C 4.569 0.337 -0.923; C -1.046 -4.648 -1.088; C 2.127 -1.386 3.874; C 2.480 4.236 -3.509; C 0.093 4.252 -2.745; C 0.807 2.701 -4.589; C -4.673 -2.048 -3.614; C -4.703 0.066 -2.262; C -3.223 -0.109 -4.288; C 3.887 3.301 1.949; C 1.735 4.385 1.263; C 2.140 3.863 3.684; C 1.241 3.367 -3.265; C -3.822 -0.884 -3.096; C 2.374 3.388 2.237; H -5.441 -2.623 2.652; H -5.113 4.067 0.659; H -3.243 -3.864 2.636; H -2.861 4.845 -0.173; H -5.498 -0.269 1.874; H -5.373 1.716 1.403; H 3.634 2.435 -2.249; H -3.018 -3.450 -2.397; H 2.933 1.132 3.644; H -1.212 -2.669 1.783; H -0.978 3.184 -0.220; H 2.856 4.681 -2.573; H 2.219 5.061 -4.190; H 3.297 3.668 -3.978; H 0.365 4.734 -1.791; H -0.817 3.656 -2.593; H -0.124 5.046 -3.477; H 0.579 3.475 -5.339; H -0.091 2.084 -4.434; H 1.607 2.058 -4.989; H -4.087 -2.736 -4.243; H -5.496 -1.654 -4.230; H -5.121 -2.625 -2.790; H -5.534 0.445 -2.879; H -4.114 0.920 -1.899; H -5.135 -0.458 -1.393; H -4.033 0.283 -4.924; H -2.589 -0.764 -4.906; H -2.611 0.732 -3.932; H 4.072 2.979 0.913; H 4.395 2.593 2.620; H 4.344 4.294 2.087; H 1.878 4.064 0.221; H 2.198 5.376 1.393; H 0.653 4.482 1.444; H 1.064 3.894 3.919; H 2.547 4.879 3.810; H 2.630 3.208 4.418"}}}, "run_times": ["r²SCAN single point on a molecule, to choose its spin, in VASP (90 atoms): 224 s on 32 vCPUs (AMD EPYC).", "rev-vdW-DF2 relaxation of a crystal and its cell in VASP (180 atoms): 5,456 s on 16 vCPUs (Intel Xeon).", "single points on a crystal, up to r²SCAN+rVV10, in VASP (180 atoms): 2,058 s on 16 vCPUs (AMD EPYC).", "single points on a crystal, up to PBE0, in VASP (180 atoms): 7,418 s on 32 vCPUs (Intel Xeon).", "rev-vdW-DF2 single point on a molecule in its crystal's shape, in VASP (90 atoms): 382 s on 32 vCPUs (AMD EPYC).", "a search of a molecule's shapes, with the learned potential OrbMol-v2 (90 atoms): 341 s on 8 vCPUs (AMD EPYC).", "rev-vdW-DF2 relaxation of a molecule in VASP, 2 runs (90 atoms): 4,499 to 6,107 s each on 32 vCPUs (AMD EPYC).", "single points on a molecule, up to r²SCAN+rVV10, in VASP (90 atoms): 1,186 s on 32 vCPUs (AMD EPYC).", "single points on a molecule, up to PBE0, in VASP (90 atoms): 2,837 s on 32 vCPUs (Intel Xeon)."]}